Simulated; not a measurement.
{"formula": "Sr3Sc2O6", "space_group": "I4/mmm", "property": "surface energy and band edges", "of": {"face": "(1 0 3)", "termination": "Sr, with 2 O at 1.02 Å beneath it as cut"}, "method": {"name": "r²SCAN on a slab, with HSE06 for the band edges that are marked so", "program": "dft", "known_error": "In our tests on ten faces, ionisation energies were on average 0.4 eV off in HSE06 and 0.8 in r²SCAN, and up to 1.1 and 1.7 too low (MgO), and seven faces' affinities 0.3 and 0.4 eV off on average, and up to 0.9 and 1.2; the surface energy is untested."}, "notes": ["The band edges are the crystal's own, and leave out the face's states in the gap.", "The cut isn't flat, but goes round some atoms.", "The cut breaks 21.0 Sr–O (2.41 to 2.89 Å) and 4.2 Sc–O (2.06 Å) bonds per nm², for the two new faces together.", "The slab is bare and stoichiometric. A learned potential (PET-OMat) chose its cut and starting positions, from which r²SCAN relaxed it, with its middle held. A reconstruction may have been missed.", "The remaining notes are on the crystal's structure and ground state.", "The gap in r²SCAN is typically 20 to 30% too narrow, by our tests."], "caution": "Some of these results are doubtful; see the notes after them.", "structure": {"cell": {"a": 4.056, "c": 20.066}, "sites": [["Sr", "2a", 0, 0, 0], ["Sr", "4e", 0, 0, 0.1811], ["Sc", "4e", 0, 0, 0.3986], ["O", "4e", 0, 0, 0.3013], ["O", "8g", 0, 0.5, 0.0826]], "relaxed_in": "r²SCAN", "starting_structure": "a calculated one, made by putting other elements into a structure from the Materials Project or the Crystallography Open Database and relaxing it with the learned potential PET-OMat", "slab": {"atoms": 55, "thickness_A": 17.3, "surface_cell": {"a": 4.06, "b": 11.91, "gamma": 99.8}}}, "values": {"surface_energy_J_per_m2": 1.13, "ionisation_energy_eV": 3.48, "electron_affinity_eV": 0.44, "ionisation_energy_hse06_eV": 4.12, "electron_affinity_hse06_eV": 0.08, "gap_at_face_eV": 2.52, "empty_surface_states_below_conduction_bottom_eV": 0.51, "tensile_surface_stress_averaged_over_directions_N_per_m": 1.0, "outer_atoms_move_out_from_slab_middle_A": {"Sr": -0.42}}, "ground_state": {"method": "r²SCAN", "program": "dft", "energy_above_hull_meV_per_atom": 35, "magnetic_order": "none"}, "notes_on_the_results": {"notes": ["The lowest of the face's empty states lies only 0.96 eV under the vacuum level, and so may reach well outside the face.", "Another cut of this face gives 1.15 J/m²."]}, "run_times": {"this_property": ["The learned potential PET-OMat, first guess at the structure, which DFT may not use (11 atoms): 9 s on 4 vCPUs (Intel Xeon).", "The learned potential PET-OMat, screening and relaxations of candidate slabs, 3 runs (at most 128 atoms): from 35 s (1 face) to 5.6 min (13 faces) on 16 vCPUs (Intel Xeon), summing to 7.2 min.", "r²SCAN relaxation in a fixed cell, 7 runs (cell with vacuum): from 11 s (33 atoms, 16 k-points, 2 steps) to 39 s (55 atoms, 8 k-points, 8 steps) on 16 vCPUs (AMD EPYC), summing to 3.1 min.", "r²SCAN relaxation in a fixed cell (22 atoms, 16 k-points, cell with vacuum, 4 steps): 17 s on 4 vCPUs (AMD EPYC).", "r²SCAN single point, 12 runs: from 8 s (11 atoms, 75 k-points) to 37 s (33 atoms, 10 k-points, cell with vacuum) on 4 vCPUs (AMD EPYC), summing to 4.4 min.", "r²SCAN single point, 3 runs (55 atoms, 10 k-points, cell with vacuum): 23 to 29 s each on 16 vCPUs (AMD EPYC), summing to 78 s.", "r²SCAN single point with band energies, 4 runs (cell with vacuum): from 18 s (33 atoms, 25 k-points, bands at 23 k-points) to 52 s (55 atoms, 10 k-points, bands at 24 k-points) on 16 vCPUs (AMD EPYC), summing to 2.8 min.", "r²SCAN single point with band energies (11 atoms, 49 k-points, bands at 1 k-point): 6 s on 4 vCPUs (AMD EPYC).", "HSE06 single point with band energies (11 atoms, 49 k-points, bands at 2 k-points): 7 s on 16 vCPUs (AMD EPYC).", "HSE06 single point, 4 runs (9 k-points, cell with vacuum): from 36 s (22 atoms) to 8.7 min (33 atoms) on 16 vCPUs (AMD EPYC), summing to 26 min.", "Together these used 11 vCPU-hours.", "These runs were for 4 cuts of its faces together."]}}